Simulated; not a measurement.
{"formula": "C10H16BrN2S4Sb", "space_group": "P-1", "property": "orbital make-up of the electronic states", "method": {"name": "r²SCAN+rVV10, with Löwdin's projections of the states", "program": "our DFT code", "known_error": "In our tests on 61 crystals, our DFT code and VASP agreed within 0.05 eV on a centre and 1 point on a share nine times in ten, but another choice of orbitals often changes a share by 10 to 60% of itself, and typically moves a centre by 0.1 eV, or by 0.3 for an early metal's d and 0.7 for a metal's p."}, "notes": ["Our DFT code projects the states on free atoms' orbitals, made orthogonal by Löwdin's method, and our own script averages over energy, so counts and shares are approximate.", "A shell's centre is the mean energy of the middle 80% of its filled states, over all its element's atoms, and its marks are the means around their 10% and 90% points. Its count includes its share of the bonds, so a formally empty shell has one too.", "Energies are from the valence-band top, and states are counted down to −12 eV, or −17 for Sb 5s. A shell may have gaps between its marks, so its centre is a mean and needn't be a level. Weight in a distant band can pull a mark far out, and the centre too.", "The shares of the highest filled and the lowest empty state are means over any states that are degenerate with them. Those within 0.3 eV can differ, since a flatter band nearby can outweigh that state.", "The rest of the states lies in shells that aren't named, such as most elements' outer s, or in no orbital, as between the atoms.", "These states are calculated without spin–orbit coupling, which would split Br 4p and Sb 5p.", "The remaining notes are on the crystal's structure and ground state.", "In a crystal of molecules, the gap in r²SCAN+rVV10 was typically 35 to 45% narrower than by G₀W₀ in our tests."], "caution": "Some of these results are doubtful; see the notes after them.", "values": {"filled_shells": {"N 2p": {"electrons_per_atom": 3.2, "centre_eV": -5.66, "lower_mark_eV": -10.8, "upper_mark_eV": -0.7}, "H 1s": {"electrons_per_atom": 0.7, "centre_eV": -5.38, "lower_mark_eV": -9.9, "upper_mark_eV": -2.5}, "Sb 5s": {"electrons_per_atom": 1.9, "centre_eV": -7.5, "lower_mark_eV": -11.8, "upper_mark_eV": -0.7}, "Sb 5p": {"electrons_per_atom": 2.1, "centre_eV": -2.93, "lower_mark_eV": -5.5, "upper_mark_eV": -1.3}, "C 2p": {"electrons_per_atom": 2.8, "centre_eV": -5.02, "lower_mark_eV": -8.9, "upper_mark_eV": -2.9}, "S 3p": {"electrons_per_atom": 4.2, "centre_eV": -2.21, "lower_mark_eV": -6.2, "upper_mark_eV": -0.3}, "Br 4p": {"electrons_per_atom": 5.6, "centre_eV": -0.95, "lower_mark_eV": -2.7, "upper_mark_eV": -0.3}}, "shares_within_0.3_eV_of_the_valence_band_top_percent": {"S 3p": 56, "Br 4p": 19, "N 2p": 7, "Sb 5s": 7, "C 2p": 3, "Sb 5p": 3, "H 1s": 2, "the rest": 2}, "shares_within_0.3_eV_of_the_conduction_band_bottom_percent": {"Sb 5p": 34, "S 3p": 24, "C 2p": 19, "N 2p": 7, "H 1s": 4, "Sb 5s": 1, "Br 4p": 1, "the rest": 10}, "shares_of_the_highest_filled_state_percent": {"S 3p": 51, "Br 4p": 25, "Sb 5s": 11, "N 2p": 4, "Sb 5p": 4, "C 2p": 3, "H 1s": 1, "the rest": 2}, "shares_of_the_lowest_empty_state_percent": {"Sb 5p": 31, "C 2p": 23, "S 3p": 21, "N 2p": 9, "H 1s": 5, "Br 4p": 1, "the rest": 10}}, "structure": {"cell": {"a": 6.278, "b": 10.375, "c": 13.134, "alpha": 110.17, "beta": 91.09, "gamma": 103.12}, "sites": [["N", "2i", 0.124, 0.2392, 0.0744], ["N", "2i", 0.3409, 0.8765, 0.5783], ["H", "2i", -0.003, 0.8504, 0.5664], ["H", "2i", 0.0474, 0.9082, 0.7488], ["H", "2i", 0.0664, 0.3736, 0.5853], ["H", "2i", 0.0492, 0.4276, 0.1726], ["H", "2i", 0.0986, 0.0352, 0.0793], ["H", "2i", 0.143, 0.6754, 0.9443], ["H", "2i", 0.1316, 0.9098, 0.4672], ["H", "2i", 0.121, 0.268, 0.2991], ["H", "2i", 0.2364, 0.6968, 0.7489], ["H", "2i", 0.1827, 0.6821, 0.3642], ["H", "2i", 0.1394, 0.6062, 0.5695], ["H", "2i", 0.2881, 0.8525, 0.8665], ["H", "2i", 0.2838, 0.5338, 0.4573], ["H", "2i", 0.3315, 0.1668, 0.158], ["H", "2i", 0.4395, 0.2448, 0.4975], ["H", "2i", 0.4916, 0.2438, 0.3645], ["Sb", "2i", 0.459, 0.6945, 0.1721], ["C", "2i", 0.0384, 0.6804, 0.8792], ["C", "2i", 0.0188, 0.1836, 0.2287], ["C", "2i", 0.1595, 0.7631, 0.8131], ["C", "2i", 0.1052, 0.6851, 0.4387], ["C", "2i", 0.1277, 0.8387, 0.5124], ["C", "2i", 0.1564, 0.1462, 0.1335], ["C", "2i", 0.2402, 0.2541, 0.9952], ["C", "2i", 0.235, 0.6289, 0.5063], ["C", "2i", 0.4315, 0.0047, 0.6495], ["C", "2i", 0.434, 0.7529, 0.5586], ["S", "2i", 0.2132, 0.3742, 0.9342], ["S", "2i", 0.2779, 0.1311, 0.671], ["S", "2i", 0.3153, 0.9502, 0.2814], ["S", "2i", 0.4229, 0.1516, 0.9475], ["Br", "2i", 0.471, 0.5015, 0.7328]], "relaxed_in": "r²SCAN+rVV10", "starting_structure": "a measured one from the Crystallography Open Database"}, "ground_state": {"method": "r²SCAN+rVV10", "program": "our DFT code", "energy_above_hull_meV_per_atom": 136, "magnetic_order": "none"}, "notes_on_the_results": {"notes": ["What a shell has below the lowest energy that is counted, as in the 2s bands of N, O and F, is left out, so its count can be short. That limit may run through a band here, so the marks and centres of N 2p may depend on it.", "The remaining notes are on the crystal's structure and ground state.", "Its volume ends 5% smaller than in the measured structure from which it began. The calculation leaves out thermal and zero-point expansion."]}, "run_times": {"this_property": ["Our DFT code, r²SCAN+rVV10 single point with density of states (68 atoms, 36 k-points, 270-point k-mesh for the density of states): 2.8 min on 16 vCPUs (AMD EPYC)."]}}